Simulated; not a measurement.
{"property": "capture of carriers at a defect's level", "host": "β-Si₃N₄", "formula": "Si3N4", "space_group": "P6_3/m", "defect": "Ge on a site of Si next to a vacancy of N", "symbol": "Ge_Si–v_N", "level": "(+1/0)", "lies_on": "site 1 of N's 2 kinds (3 Si at a mean 1.73 Å in the crystal)", "method": "Every value is calculated by DFT, and not measured, in our plane-wave PAW DFT code. Each is under its method's name: the screened hybrid HSE06; DD-r²SCAN, which is r²SCAN with a share of 1/ε∞ = 0.248 of unscreened exact exchange; the middle-range hybrid HISS; or plain r²SCAN, whose gap is too narrow. The cell has 168 sites, on r²SCAN's lattice, with one mean-value k-point and smooth cutoffs centred on 480 eV (HSE06 and HISS) and 510 eV (DD-r²SCAN and r²SCAN). Each charge's start came from a search of many sites, shapes and spins in r²SCAN and HSE06, on an earlier build. HSE06 relaxed those starts. To find two states that a downhill path joins, one charge's structure is then given the other charge and relaxed. Each method relaxed both states at those spins, and followed each along the line through the minima, with closed shells kept unpolarised. Lower electronic states were searched for at both minima's structures, and not at the other points. The points take a looser SCF tolerance than the default, which moved a test's energy by under 0.2 meV. Where the carrier leaves its orbital on the defect, the difference of the two curves is extended as a straight line. Levels have Kumagai and Oba's correction (Phys. Rev. B 89, 195205), and count from that method's own band edges. The ions beyond the cell are added, as a second vibration that a point charge displaces, to the relaxation energies, Huang–Rhys factors, light, barriers and cross-sections. Cross-sections follow Alkauskas, Yan and Van de Walle (Phys. Rev. B 90, 075202), on each method's anharmonic curves. All take HSE06's electron–phonon coupling with the bands within 26 meV of the edge, uncorrected for the cell's charge, and a point charge's Sommerfeld factor at HSE06's harmonic mean mass. That analysis is by our own code. There is no spin–orbit coupling, dispersion term, vibrational entropy or narrowing of the gap by vibrations.", "lab_check": {"result": "This kind missed most of the marks that were set before it was compared with measurements. Only its levels passed. The figures are HSE06's, mostly for Si, Ge and GaN, and no gate oxide or silicon nitride was checked.", "levels": "Passed in HSE06 and DD-r²SCAN, and missed in the other two. 55 of 57 were found, and missed by 0.13 eV on average (10% of the gap), and by up to 0.67. DD-r²SCAN's missed by 0.13, HISS's by 0.18 and r²SCAN's by 0.28. Differences within a host missed by 0.14 eV, which is 90% of their mean size, though those over 0.2 eV had the right sign in 93% of pairs. The only three in oxides (Ga₂O₃ and ZnO) were all about 0.4 eV too shallow (34 to 71% of their depth). HSE06's gaps of GaN and AlN are 8% too narrow, and the other hybrids' 5 to 16% too wide. Oxides' gaps may be further off.", "relaxation_energies": "Missed. 20 were too large by 0.17 eV on average (53% of the measured mean), as an offset and not a factor, and the other hybrids' were larger still. In GaN about 0.07 eV of that comes from how the measured ones are defined. Changes within a host were good to 28%, and those over 0.1 eV had the right sign in 96% of pairs. Ten phonon energies were 37% too low, largely as they leave out the ions beyond the cell.", "light": "Missed. All 16 energies were too low, by 0.45 eV on average (17%; DD-r²SCAN's missed by 12% and HISS's by 11%) and by up to 1.3 in ZnO, though changes over 0.2 eV within a host all had the right sign. Ten widths in GaN were within 11% on average, but their order was unreliable.", "cross_sections": "Missed badly. 30 of 44 got a value. The 16 that release under three times their relaxation energy were off by a median factor of 10, and by up to 10⁵. The other 14 were off by a median factor of about 6,000, and by up to 10¹⁰ or more, nearly all too low, as were all 7 at attractive centres.", "barriers": "Missed. The cross-sections' own had a value for only 11, which missed by 0.02 eV on average, or as much as their size. Of the 16 classical barriers on the curves, 8 were under 0.1 eV, and the rest were 0.12 to 2.3 eV. So a high barrier or a small cross-section here doesn't show that the real capture is slow."}, "known_error": "A random sample, of 69 levels of 25 defects, was repeated in HSE06 in a cell about twice as large, at one k-point. In gaps over 2 eV the levels moved by 0.3% of the gap on average, the relaxation energies by 1.5% of their mean and the barriers by 5% of theirs. In narrower gaps those were 1.3%, 7% and 27%, the last mostly in a few cases. Cross-sections typically moved under twofold, but at worst by over 10⁵ (in Ge). By the later, fuller set of those repeats, about one in nine distances between the minima, and one in seven Huang–Rhys factors, moved by 10% or more. Searching 26 crossings in all coordinates changed their barriers by about 20% of their mean, and lowered 5 by over 0.1 eV. In a small cell, VASP's HSE06 repeated 172 sums of the two relaxation energies to 0.3% of their mean in the wider gaps, and to 0.5% in the narrower. In one more it ended in another electronic state, and was 55% higher. A barrier that rests on an extended curve is rough. Searching 61 defects again, with three times the random moves, found a lower state at 7 of their 183 stable charges (4%).", "definitions": "Q is the mass-weighted distance along the straight line from the higher charge's minimum (x = 0) to the lower's (x = 1). A charge's relaxation energy is its energy at the other's structure above its own minimum. Its phonon energy is from the cell's curvature along Q about that minimum, and its Huang–Rhys factor counts the phonons in its relaxation. A barrier on the curves is the least classical energy at which the two states meet, with the carrier at its band's edge. Tunnelling or a crossing off the line can make a real activation energy far lower, and a repulsive centre's field adds to it. Marcus's is (released − λ)²/4λ, for the mean relaxation energy λ, where the two are within twofold. A capture is inverted if it releases more than the final charge's relaxation energy. Light's energies are vertical ones, between the level and that band's edge. They're given where they lie in the gap and both charges keep the carrier on the defect, and don't show that it glows. A width is at half height, for a Gaussian. It takes one vibration along the line for all those in the cell, and so is narrower than they would give wherever soft and stiff ones both take part. A cross-section is for direct capture by many phonons alone, into one final structure, and is the coefficient over √(3kT/m), with the density-of-states mass. It leaves out capture through excited or hydrogen-like states, other vibrations, Auger capture and light, so a real one can be far larger. The carrier is taken to be in its band, though many oxides trap holes by themselves. A host's atom between the sites, with an empty site beside it, has sometimes just swung aside by about 1 Å, with its bonds whole. A small v is a vacancy.", "notes_with_values_in_HSE06_unless_they_name_another_method": ["Some of these results are doubtful; see the notes after them."], "band_gap_eV": {"HSE06": 5.77, "DD-r²SCAN": 6.95, "HISS": 6.62, "r²SCAN": 4.99}, "level_above_valence_band_eV": {"HSE06": 2.59, "DD-r²SCAN": 3.12, "HISS": 3.17, "r²SCAN": 1.93}, "distance_between_the_minima_u½Å": {"HSE06": 2.22, "DD-r²SCAN": 2.32, "HISS": 2.63, "r²SCAN": 2.16}, "longest_move_of_an_atom_Å": {"HSE06": 0.18, "DD-r²SCAN": 0.27, "HISS": 0.37, "r²SCAN": 0.19}, "part_of_each_relaxation_energy_from_ions_beyond_the_cell_eV": 0.21, "states": [{"charge": 1, "net_spin_μB": 0, "structure_in_HSE06": "One Ge lies on a 4-fold site of Si, with 3 N at 1.86 to 1.88 Å. A 3-fold site of N is empty, 1.47 Å from the Ge.", "relaxation_energy_eV": {"HSE06": 0.99, "DD-r²SCAN": 1.02, "HISS": 1.08, "r²SCAN": 0.94}, "phonon_energy_meV": {"HSE06": 36, "DD-r²SCAN": 35, "HISS": 32, "r²SCAN": 36}, "Huang_Rhys_factor": {"HSE06": 23.0, "DD-r²SCAN": 25.0, "HISS": 29.0, "r²SCAN": 22.0}}, {"charge": 0, "net_spin_μB": 1, "structure_in_HSE06": "One Ge lies 0.45 Å from a 4-fold site of Si, with 3 N at 1.90 to 1.95 Å. A 3-fold site of N is empty, 1.28 Å from the Ge.", "relaxation_energy_eV": {"HSE06": 1.03, "DD-r²SCAN": 1.19, "HISS": 1.42, "r²SCAN": 0.97}, "phonon_energy_meV": {"HSE06": 39, "DD-r²SCAN": 41, "HISS": 41, "r²SCAN": 38}, "Huang_Rhys_factor": {"HSE06": 23.0, "DD-r²SCAN": 26.0, "HISS": 32.0, "r²SCAN": 21.0}}], "electron_capture": {"reaction": "Ge_Si–v_N(+1) + e⁻ → Ge_Si–v_N(0)", "centre": "attractive", "energy_released_eV": {"HSE06": 3.18, "DD-r²SCAN": 3.83, "HISS": 3.46, "r²SCAN": 3.06}, "barrier_rests_on_an_extended_curve_in": "HSE06, DD-r²SCAN, HISS and r²SCAN", "Marcus's_barrier_eV": {"HSE06": 1.16, "DD-r²SCAN": 1.67, "HISS": 0.97, "r²SCAN": 1.16}, "emitted_light_eV": {"HSE06": 2.15, "DD-r²SCAN": 2.64, "HISS": 2.03, "r²SCAN": 2.09}, "its_width_at_0_K_eV": {"HSE06": 0.55, "DD-r²SCAN": 0.61, "HISS": 0.65, "r²SCAN": 0.54}, "absorbed_light_that_frees_the_carrier_eV": {"HSE06": 4.17, "DD-r²SCAN": 4.86, "HISS": 4.54, "r²SCAN": 3.99}, "doubts_on_the_cross_section": "In HSE06 the capture releases over three times its relaxation energy, where one vibration gives far too little, and other routes usually take over. With the coupling at Ge_Si–v_N(+1) instead, HSE06 gives under 1e-24 cm². An attractive centre often captures much faster through its hydrogen-like states.", "direct_multiphonon_cross_section_at_300_K_cm²": {"HSE06": 1.1e-22, "DD-r²SCAN": 1.2e-24, "HISS": 4.7e-20, "r²SCAN": 1.9e-22}, "its_range_among_the_hybrids_in_decades": 4.6, "in_HSE06": {"coupling_eV_per_u½Å": 0.015, "coupling_taken_at": "Ge_Si–v_N(0)", "Sommerfeld_factor_at_300_K": 14.0, "coefficient_at_300_K_cm³_per_s": 1.5e-15, "cross_section_cm²": {"150 K": 2.6e-23, "450 K": 8e-22}, "its_activation_energy_near_300_K_eV": 0.1}}, "hole_capture": {"reaction": "Ge_Si–v_N(0) + h⁺ → Ge_Si–v_N(+1)", "centre": "neutral", "energy_released_eV": {"HSE06": 2.59, "DD-r²SCAN": 3.12, "HISS": 3.17, "r²SCAN": 1.93}, "Marcus's_barrier_eV": {"HSE06": 0.61, "DD-r²SCAN": 0.91, "HISS": 0.73, "r²SCAN": 0.25}, "emitted_light_eV": {"HSE06": 1.59, "DD-r²SCAN": 2.09, "HISS": 2.08, "r²SCAN": 0.99}, "its_width_at_0_K_eV": {"HSE06": 0.55, "DD-r²SCAN": 0.55, "HISS": 0.54, "r²SCAN": 0.54}, "absorbed_light_that_frees_the_carrier_eV": {"HSE06": 3.61, "DD-r²SCAN": 4.31, "HISS": 4.59, "r²SCAN": 2.9}, "direct_multiphonon_cross_section_at_300_K_cm²": {"HSE06": 1.4e-20, "DD-r²SCAN": 8.3e-24, "HISS": 7.6e-24, "r²SCAN": 1.2e-17}, "its_range_among_the_hybrids_in_decades": 3.3, "in_HSE06": {"coupling_eV_per_u½Å": 0.017, "coupling_taken_at": "Ge_Si–v_N(+1)", "Sommerfeld_factor_at_300_K": 1.0, "coefficient_at_300_K_cm³_per_s": 1.7e-13, "cross_section_cm²": {"150 K": 6.2e-21, "450 K": 4.6e-20}, "its_activation_energy_near_300_K_eV": 0.06}}, "agreement_between_methods": {"the_level_lies": {"in the gap's lower half": "HSE06, DD-r²SCAN, HISS and r²SCAN"}, "the_lower_barrier_on_the_curves_is": {"the hole's": "HSE06 and r²SCAN", "the electron's": "DD-r²SCAN and HISS"}, "the_electron's_capture_is": {"inverted": "HSE06, DD-r²SCAN, HISS and r²SCAN"}, "the_hole's_capture_is": {"inverted": "HSE06, DD-r²SCAN, HISS and r²SCAN"}, "range_of_λ_among_the_hybrids_as_percent_of_its_mean": 22}, "atoms_in_HSE06": {"orbital_that_takes_the_carrier": "By Löwdin's projections at x = 0.5 and one k-point, which can make like atoms differ, it has 32% on Si2 (mostly p), 20% on Si1 (mostly p), 8% on Ge1 (mostly p) and 7% on N5 (mostly p), and 1% on the half of the atoms that is furthest from the defect.", "bonds_and_near_distances_that_change_most_Å_from_+1_to_0": ["Si2–Ge1 3.025 → 2.708", "Si1–Ge1 2.802 → 2.627", "N3–Ge1 1.876 → 1.953", "Si2–N4 1.681 → 1.743", "N2–Ge1 1.858 → 1.905", "N1–Ge1 1.858 → 1.905", "Si2–Si1 3.296 → 3.254", "Si2–N6 1.684 → 1.726", "N7–Si2 1.684 → 1.726"], "shortest_distances_between_a_vacancy's_neighbours_Å": ["Si–Ge 2.80 → 2.63 (3.00 in the perfect crystal)", "Si–Ge 3.03 → 2.71 (3.00 in the perfect crystal)", "Si–Si 3.30 → 3.25 (3.00 in the perfect crystal)"], "columns": "atom | place at x = 0, in Å from the defect's middle | move to x = 1, in Å | moments at x = 0 and 1, in μB | Bader charges likewise", "nearest_atoms": ["Ge1 | 0.69 0.26 0.00 | -0.17 -0.07 0.00 | 0.00 0.12 | 1.46 1.47", "Si1 | -0.88 -2.06 0.00 | 0.08 -0.02 0.00 | 0.00 0.20 | 2.74 2.52", "N1 | 1.72 -0.09 -1.50 | -0.04 -0.02 0.02 | 0.00 0.01 | -2.15 -2.17", "N2 | 1.72 -0.09 1.50 | -0.04 -0.02 -0.02 | 0.00 0.01 | -2.15 -2.17", "N3 | 0.66 2.14 0.00 | 0.01 0.00 0.00 | 0.00 0.04 | -2.15 -2.17", "Si2 | -2.27 0.93 0.00 | 0.17 -0.03 0.00 | 0.00 0.26 | 2.91 2.49", "N4 | -3.46 -0.25 0.00 | 0.04 0.02 0.00 | 0.00 0.03 | -2.38 -2.37", "N5 | 0.70 -2.69 0.00 | 0.03 -0.16 0.00 | 0.00 0.08 | -2.38 -2.39", "N6 | -2.11 1.74 1.46 | -0.04 0.04 0.02 | 0.00 0.04 | -2.38 -2.39", "N7 | -2.11 1.74 -1.46 | -0.04 0.04 -0.02 | 0.00 0.04 | -2.38 -2.39"]}, "curves_in_HSE06": {"columns": "x | Q in u½Å | the cell's energy in eV above its own minimum, of Ge_Si–v_N(+1) | of Ge_Si–v_N(0). Brackets mark a point that the curve leaves out, as one charge's electrons are changing their state there or before it, and a dash one that wasn't obtained.", "points": ["-1.91 | -4.24 | 2.588 | –", "-1.39 | -3.07 | 1.390 | –", "-0.89 | -1.98 | 0.592 | –", "-0.43 | -0.94 | 0.136 | (1.508)", "0.00 | 0.00 | 0.000 | 0.821", "0.25 | 0.55 | 0.048 | 0.474", "0.50 | 1.11 | 0.195 | 0.216", "0.75 | 1.66 | 0.441 | 0.055", "1.00 | 2.22 | 0.789 | 0.000", "1.40 | 3.10 | 1.559 | 0.149", "1.80 | 3.98 | 2.590 | 0.612", "2.19 | 4.86 | 3.886 | 1.413", "2.60 | 5.76 | (5.480) | 2.618"]}, "repeats": {"HSE06_in_84_sites_at_one_k_point": {"level_above_valence_band_eV": 2.62, "distance_u½Å": 2.11, "relaxation_energies_eV": [1.0, 1.02], "barriers_eV": {"hole": 0.79}, "sum_of_that_cell's_own_two_relaxation_energies_at_those_structures_eV": {"HSE06 in our DFT code": 1.517, "HSE06 in VASP 6.6.1, at 600 eV": 1.515}}}, "host_crystal": {"primitive_cell_Å": ["0.0000 0.0000 -2.9061", "3.8027 -6.5865 0.0000", "-7.6055 0.0000 0.0000"], "supercell_matrix": [[0, 2, 1], [0, 1, -1], [-4, -1, 0]], "nearest_image_Å": 13.2, "means_over_directions_in_r²SCAN": {"optical_permittivity": 4.02, "static_permittivity": 7.75, "mean_longitudinal_optical_phonon_meV": 130}, "masses_of_one_band_and_valley_in_HSE06": {"electron": {"density_of_states": 0.71, "harmonic_mean": 0.47}, "hole": {"density_of_states": 1.0, "harmonic_mean": 0.96}}}, "notes_on_the_results": {"notes_with_values_in_HSE06_unless_they_name_another_method": ["This Ge_Si–v_N(+1) lies 0.12 eV above the lowest that was found at that charge, which lies on site 2 of N's 2 kinds (3 Si at a mean 1.74 Å in the crystal). The level between the two charges' lowest states, which needs a change of site, is at 2.71 eV from the valence band's edge."]}, "run_times": ["HSE06 relaxation and search for lower electronic states in our DFT code, 4 runs (167 atoms): 18 to 26 s each on one H200.", "HSE06 in our DFT code: both charges' relaxations, the points of both curves, and the searches for lower electronic states, 2 runs (83 to 167 atoms): 64 to 117 s each on one H200.", "HSE06 relaxation of the perfect supercell, and band edges in the primitive cell, in our DFT code, 2 runs (84 to 168 atoms): 14 to 27 s each on one H200.", "HSE06 electron–phonon couplings with the band edges in our DFT code (167 atoms): 93 s on one H200.", "DD-r²SCAN in our DFT code: both charges' relaxations, the points of both curves, and the searches for lower electronic states (167 atoms): 162 s on one H200.", "DD-r²SCAN relaxation of the perfect supercell, and band edges in the primitive cell, in our DFT code (168 atoms): 17 s on one H200.", "HISS in our DFT code: both charges' relaxations, the points of both curves, and the searches for lower electronic states (167 atoms): 181 s on one H100.", "HISS relaxation of the perfect supercell, and band edges in the primitive cell, in our DFT code (168 atoms): 37 s on one H200.", "r²SCAN in our DFT code: both charges' relaxations, the points of both curves, and the searches for lower electronic states (167 atoms): 251 s on 32 vCPUs (AMD EPYC).", "r²SCAN relaxation of the perfect supercell, and band edges in the primitive cell, in our DFT code (168 atoms): 12 s on 32 vCPUs (AMD EPYC)."]}